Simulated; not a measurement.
{"formula": "HgCdS2", "space_group": "P-4m2", "property": "vacancy", "of": {"defect": "Cd vacancy", "charge": 0}, "method": {"name": "r²SCAN+rVV10 supercell, relaxed in a fixed cell", "program": "dft", "known_error": "In 25 pure metals the vacancy's energy was 0.3 eV from the measured one on average and up to 1.1 eV off, and five vacancies other than O's in compounds with a gap were 0.2 to 1.1 eV too low; no alloy or metallic compound was checked, and of magnetic compounds only two oxides, whose O vacancies were 0.3 and 0.9 eV too high."}, "notes": ["It is in a supercell of 64 atoms that repeats every 11.8 Å.", "In the compound the chemical potential of Cd is at most its element's, and wherever it is lower, the vacancy costs less by as much.", "Only the neutral defect was calculated, though in a crystal with a gap a charged one may cost less.", "The values leave out spin–orbit coupling.", "The remaining notes are on the crystal's structure and ground state.", "Without spin–orbit coupling, a narrow gap in r²SCAN+rVV10 of a compound of Sb, Te, Hg or Tl can be too wide as well as too narrow."], "caution": "Some of these results are doubtful; see the notes after them.", "values": {"formation_energy_with_its_atom_put_in_its_element_eV": 3.47, "element_as": "hcp Cd (space group P6_3/mmc)", "change_of_net_moment_muB": 0.0}, "structure": {"cell": {"a": 4.16, "c": 5.85}, "sites": [["Hg", "1a", 0, 0, 0], ["Cd", "1c", 0.5, 0.5, 0.5], ["S", "2g", 0, 0.5, 0.2533]], "relaxed_in": "r²SCAN+rVV10", "starting_structure": "a calculated one from the Open Quantum Materials Database"}, "ground_state": {"method": "r²SCAN+rVV10", "program": "dft", "energy_above_hull_meV_per_atom": 26, "magnetic_order": "none"}, "notes_on_the_results": {"notes": ["With no atom moved, it would take 4.36 eV in a run without spin, and perhaps far less with spin.", "Relaxing moves the nearest atoms: 4 S by 0.24 to 0.66 Å inwards. The distances that shorten by 0.4 Å or more, to under 3.6 Å, are 1 S–S from 4.12 to 2.10 Å and 2 S–S from 4.12 to 3.57 Å. Further out, 2 Hg move by 0.7 Å.", "The crystal's gap in r²SCAN+rVV10 is 0.60 eV, and the vacancy leaves no level deep in it, and no free electrons or holes.", "A learned potential (PET-OMat) gave DFT its first guess. It also pushed the atoms around this vacancy to look for other minima, and the lowest that it reached in that way led DFT to the form that counts. Such a search can miss a still lower one. Two further starting structures for DFT had a new bond between two of the vacancy's anions. Those gave no clearly lower form. Also relaxed: the same site from its first guess, 0.34 eV higher (its largest move is S's 0.26 Å); the same site from a starting structure with bonded anions, 0.40 eV higher (its largest move is S's 1.04 Å and its shortest new contact is S–S at 2.09 Å)."]}, "run_times": {"this_property": ["The learned potential PET-OMat, relaxations of a supercell with a vacancy (63 atoms, 1 defect position): 37 s on 16 vCPUs (AMD EPYC).", "r²SCAN+rVV10 relaxation in a fixed cell, 5 runs (9 k-points): from 46 s (63 atoms, 4 steps) to 2.3 min (63 atoms, 8 steps) on 16 vCPUs (Intel Xeon), summing to 7.3 min.", "r²SCAN+rVV10 single point, 10 runs (63 atoms): from 30 s to 89 s (both of those: 9 k-points, spin-polarised) on 16 vCPUs, summing to 11 min.", "r²SCAN+rVV10 single point (4 atoms, 144 k-points): 9 s on 4 vCPUs (Intel Xeon).", "Together these used 5.0 vCPU-hours.", "Its runs, timed or not, include those on the perfect crystal, but not any shared ones behind its element's energy."]}}